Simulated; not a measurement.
{"formula": "Tl2ZnI4", "space_group": "P2_1", "property": "second-order optical susceptibility", "method": {"name": "r²SCAN perturbation theory to third order, for the electrons at low frequency with the ions held, on the structure from r²SCAN+rVV10", "program": "The DFT code, with our own scripts for the figures over directions", "known_error": "In our tests on 17 crystals with gaps over 1.5 eV in r²SCAN, a main entry was typically 15% from the one measured with infrared light and at worst 3 times it, in NaNO₂, and small entries were far rougher."}, "notes": ["The response has local fields but no excitons, and keeps r²SCAN's own gap, which is about 3.2 eV on its k-mesh, though a mesh can miss the band edges.", "d is half of χ⁽²⁾, in Voigt's notation with x along a, y along b and z normal to both. Symmetry, and Kleinman's at low frequency, gives the entries that aren't listed, and all change sign in the inverted crystal.", "A powder's d is Kurtz and Perry's root mean square over orientations, which ignores phase matching. The largest d is a size, without its sign.", "The tests that give the known error had no compound of Tl.", "The values leave out spin–orbit coupling.", "The remaining notes are on the crystal's structure and ground state.", "Without spin–orbit coupling, the gap in r²SCAN+rVV10 of a halide of Tl or Pb is typically about 10% too narrow.", "With spin–orbit coupling a gap in r²SCAN+rVV10 is usually too narrow, so it needn't be nearer the real one than the gap without."], "structure": {"cell": {"a": 7.706, "b": 8.009, "c": 9.214, "beta": 107.61}, "sites": [["Tl", "2a", 0.2321, 0, 0.0566], ["Tl", "2a", 0.2506, 0.9899, 0.5647], ["Zn", "2a", 0.2159, 0.5452, 0.8005], ["I", "2a", 0.0243, 0.2712, 0.7487], ["I", "2a", 0.0345, 0.2799, 0.2679], ["I", "2a", 0.4044, 0.576, 0.0864], ["I", "2a", 0.4123, 0.5689, 0.615]], "relaxed_in": "r²SCAN+rVV10", "starting_structure": "a measured one from the Crystallography Open Database"}, "values": {"powder_d_pm_per_V": 4.49, "largest_d_with_pump_and_harmonic_polarised_alike_pm_per_V": 9.77, "light_polarised_for_that_d": "along b", "d_pm_per_V": {"d22": -9.77, "d23": 4.26, "d16": 2.07, "d14": -0.28}, "refractive_indices_for_light_polarised": {"along b": 2.2, "at θ = 81° from z and φ = 0° from x": 2.224, "at θ = 9° from z and φ = 180° from x": 2.255}, "miller_ratio_pm_per_V": 0.073}, "ground_state": {"method": "r²SCAN+rVV10", "program": "dft", "energy_above_hull_meV_per_atom": 1, "magnetic_order": "none"}, "notes_on_the_results": {"notes": ["Miller's ratio is the powder's d over the cube of the mean linear susceptibility. The run bounds its own numerical error at 0.03 pm/V in an entry of d."]}, "run_times": {"this_property": ["r²SCAN DFPT Raman tensors and χ⁽²⁾ with their ground state (14 atoms, 2×2×2 k-mesh, 4×4×4 k-mesh for the density and further k-points of its own for the field's response): 3.8 min on 16 vCPUs (AMD EPYC)."]}}